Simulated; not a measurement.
{"material": "amorphous SiO₂/largely crystalline HfO₂ with an oxide layer of 50% Ho and 50% W", "family": "dipole layers between amorphous silica and largely crystalline hafnia", "design": {"dopant": "W", "codopant": "Ho", "share": 50}, "added_cations_1e14_per_cm2": {"Ho": 3.63, "W": 3.63}, "method": "Learned potentials made this structure. NEP89 quenched the two films, and PET-MAD relaxed them, and then, with every mass set to 25 u, melted the middle of the stack at 5000 K, held it at 3200 K for 4.5 ps, cooled it to 1400 K in 9 ps and then to 100 K, and relaxed it. r²SCAN in our DFT code at 500 eV (PAW, Γ point, dipole correction) then relaxed it for up to 12 steps, towards 0.12 eV/Å. Atoms tagged 0 stayed where the potentials put them, and those tagged 2 moved as one body. The undoped stacks' and crystalline oxides' values were calculated beforehand in our DFT code, with the same PAW files. A threshold shift is the vacuum step of a blank, which is the same stack with a layer of HfO₂, less this stack's. The learned potential is poor for open 4f shells, so it melted Y in place of Ho, and only the DFT relaxation tells the two apart. There Ho is trivalent, with its 4f electrons held in the core, so their levels are left out of the gap.", "check_against_measurements": "This method missed its check: for six elements, differences between mean shifts were 0.32 V off, where 0.25 was allowed and predicting no change gives 0.44. That supports a large change's direction, and not its size. The other quantities are unchecked. No measured shift was compared for Ho. No measured shift was compared for W.", "limits": "There is no silicon channel, gate metal or fixed charge, and the layer was put at the interface by hand. The potentials have no explicit long-range electrostatics. PET-MAD's energies favour large dipoles more than r²SCAN's do, so it probably exaggerates differences between layers. The slab's free faces can set its gap. The melt's height is fixed by an assumed volume for each oxide, which the added thickness mostly repeats.", "note": "This is one small glass. Its step scatters from glass to glass by 0.6 to 1.2 V, depending on the layer, so only the mean of many is a prediction. A state's shares are as our DFT code divides it among the atoms, and another division would give other shares.", "caution": "Some of these results are doubtful; see the notes after them.", "zero_of_the_shifts": "The blank only adds HfO₂ to HfO₂, which should shift nothing, yet its vacuum step lies 0.26 ± 0.05 V from that of the stack with no layer, for an unknown cause. So the zero of these shifts is unsure by about that much, and those from the blank were mostly more negative than the measured ones. This layer's mean shift is negative from the blank and positive from the stack with no layer, so the calculation doesn't show which way it moves a threshold.", "threshold_shift_of_all_cells_V": {"mean": -0.226, "standard_error": 0.082, "cells": 126, "mean_from_the_stack_with_no_layer": 0.037}, "r2SCAN": {"vacuum_step_hafnia_less_silica_eV": -1.451, "slab_gap_eV": 2.843, "highest_filled_state_shares": {"O": 0.93, "Si": 0.0, "Hf": 0.0, "W": 0.01, "Ho": 0.06}, "lowest_empty_state_shares": {"O": 0.35, "Si": 0.0, "Hf": 0.04, "W": 0.57, "Ho": 0.05}, "threshold_shift_V": -0.209, "largest_force_left_eV_per_angstrom": 0.078, "dopants": {"Ho": {"effective_coordination_number": 5.38, "oxygen_bond_angstrom": 2.241, "share_of_its_oxygens_on_Si": 0.05, "share_of_its_oxygens_on_Hf": 0.47}, "W": {"effective_coordination_number": 4.37, "oxygen_bond_angstrom": 1.831, "share_of_its_oxygens_on_Si": 0.0, "share_of_its_oxygens_on_Hf": 0.5}}, "Si_O_Si_bridges": 48, "oxygens_on_one_Si": 0, "O_O_bonds": 0}, "structure_from_the_learned_potentials": {"cell_angstrom": [10.5, 10.5, 30.0], "elements": "O O O O O O Si O O O O Si O Si O O O O O O Si Si O O O Si O O Si Si O O Si O O O Si Si O O O Si O Si O Si O O O O O Si Si Si O O Si Si O Si O Si O Si O O O Si O O O Si O Hf Hf O O Hf O Hf Hf O O Hf O O Hf O O O O O Hf Hf Hf O O O O O O Hf O Hf O O O Hf O Hf O Hf Hf Hf O O Hf O O O O O O Hf O O O O O O O O Hf O O O Hf Hf O O Hf Hf O O O O O W O O W O O O W O O O W O O Ho O O O O Ho Ho O Ho", "tags": "01110010100100101010101110010100001011001011010001100111001001001101110112221122112222222111111122212222122211122111112121111222112112212122211111111111111111111111111111", "positions_angstrom": [[5.513, 0.102, 5.52], [9.738, 0.655, 9.859], [0.049, 6.376, 12.144], [6.236, 7.051, 10.266], [1.048, 9.253, 6.283], [4.401, 6.578, 8.408], [4.316, 3.547, 9.609], [0.268, 1.223, 5.479], [4.544, 2.274, 10.585], [9.171, 1.807, 7.465], [7.974, 6.078, 5.35], [4.486, 1.999, 12.18], [6.774, 4.021, 6.329], [9.333, 6.546, 8.092], [8.192, 0.216, 11.973], [2.059, 8.61, 8.597], [9.745, 8.786, 11.146], [5.366, 3.629, 8.41], [9.381, 6.627, 9.717], [2.837, 3.448, 8.97], [5.121, 7.691, 9.315], [8.251, 4.642, 6.129], [4.418, 4.849, 10.58], [8.038, 6.931, 12.061], [5.744, 1.025, 12.508], [6.03, 10.327, 8.534], [4.247, 4.987, 6.366], [6.384, 0.09, 10.085], [10.263, 1.562, 8.617], [2.52, 8.764, 10.124], [8.074, 7.434, 7.537], [4.642, 2.486, 6.111], [9.298, 1.867, 5.845], [9.106, 3.44, 5.407], [0.341, 0.485, 12.262], [2.879, 0.58, 6.019], [6.625, 10.4, 11.696], [1.551, 6.111, 11.563], [4.71, 0.629, 7.993], [7.489, 8.835, 5.424], [3.14, 1.199, 12.632], [4.408, 0.924, 6.403], [1.896, 7.544, 10.943], [1.814, 0.927, 11.708], [7.22, 0.104, 7.48], [4.319, 5.1, 12.169], [5.75, 8.758, 8.297], [9.016, 5.047, 7.518], [2.831, 7.26, 6.463], [1.63, 2.391, 11.048], [2.184, 10.237, 10.664], [1.318, 0.357, 6.399], [1.547, 7.996, 7.189], [1.49, 3.481, 9.876], [5.938, 2.717, 17.109], [1.353, 4.972, 10.44], [7.268, 7.373, 6.104], [4.265, 6.544, 6.786], [6.252, 8.876, 12.176], [5.257, 3.793, 6.798], [1.049, 0.831, 7.936], [6.475, 7.282, 11.857], [5.643, 7.14, 6.144], [7.098, 10.354, 5.868], [1.896, 8.772, 13.966], [4.112, 8.536, 10.251], [0.276, 7.023, 7.472], [9.638, 10.401, 11.312], [5.449, 6.204, 12.606], [0.18, 3.063, 9.06], [8.124, 0.929, 5.207], [9.424, 7.189, 11.256], [4.19, 2.044, 18.907], [0.405, 1.854, 24.363], [0.406, 7.109, 24.361], [5.658, 3.007, 24.784], [0.054, 4.87, 18.945], [4.256, 1.264, 17.054], [9.159, 8.259, 24.786], [9.156, 9.694, 23.257], [0.542, 0.849, 20.731], [3.829, 9.983, 19.086], [2.15, 8.257, 24.787], [7.405, 7.11, 24.366], [7.405, 0.605, 22.776], [3.905, 0.605, 22.774], [2.156, 4.443, 23.264], [5.656, 8.258, 24.793], [9.156, 5.816, 24.734], [5.738, 7.207, 20.555], [7.375, 4.705, 19.159], [2.232, 9.914, 21.171], [7.397, 6.017, 20.731], [2.175, 8.678, 19.563], [7.326, 0.63, 20.689], [8.932, 7.262, 20.443], [7.409, 3.331, 22.97], [3.906, 5.856, 22.779], [0.409, 5.848, 22.782], [6.047, 0.184, 17.271], [0.407, 3.322, 22.972], [3.905, 7.107, 24.366], [5.653, 0.567, 24.731], [2.154, 9.692, 23.256], [3.727, 7.424, 18.945], [0.406, 8.572, 22.963], [2.158, 5.814, 24.736], [5.657, 4.447, 23.26], [2.183, 7.253, 20.959], [3.873, 0.937, 20.638], [4.273, 7.659, 15.19], [5.655, 9.695, 23.262], [9.159, 4.445, 23.263], [5.496, 8.723, 19.245], [8.806, 0.043, 17.703], [9.162, 4.74, 21.142], [5.669, 3.356, 19.342], [5.597, 4.679, 21.119], [2.154, 3.004, 24.792], [6.15, 7.584, 17.657], [3.906, 3.33, 22.975], [0.549, 7.478, 19.072], [2.139, 4.802, 21.068], [3.848, 5.928, 20.582], [0.941, 4.476, 16.201], [9.154, 0.564, 24.73], [3.906, 8.578, 22.977], [0.405, 0.598, 22.778], [3.987, 2.199, 15.282], [7.939, 1.429, 15.436], [7.404, 5.857, 22.782], [2.244, 2.21, 17.107], [9.309, 8.891, 19.195], [9.156, 3.006, 24.789], [5.654, 5.816, 24.734], [8.911, 2.843, 17.328], [7.406, 1.861, 24.359], [0.469, 5.983, 20.644], [7.405, 8.579, 22.975], [2.154, 0.562, 24.728], [3.905, 1.857, 24.36], [9.056, 3.542, 19.236], [9.177, 10.018, 21.092], [8.838, 7.683, 17.569], [3.557, 4.67, 15.626], [9.489, 2.051, 20.451], [7.66, 3.823, 14.212], [7.507, 6.86, 16.422], [7.348, 9.5, 19.422], [6.187, 5.558, 16.151], [2.276, 3.272, 15.677], [7.35, 1.973, 19.108], [5.582, 9.965, 21.082], [5.663, 2.0, 20.93], [7.616, 1.238, 17.15], [3.237, 10.134, 16.241], [2.144, 1.929, 20.682], [7.453, 7.857, 15.053], [2.798, 8.587, 15.422], [1.975, 7.479, 16.64], [2.798, 5.611, 12.523], [4.283, 6.214, 17.068], [4.321, 4.866, 18.876], [4.608, 3.57, 12.853], [1.179, 2.683, 14.404], [8.865, 5.606, 16.085], [9.374, 3.414, 15.2], [5.776, 3.67, 15.052], [0.573, 10.018, 19.176], [0.154, 6.256, 17.214]]}, "structure_after_r2SCAN": {"cell_angstrom": [10.5, 10.5, 30.0], "elements": "O O O O O O Si O O O O Si O Si O O O O O O Si Si O O O Si O O Si Si O O Si O O O Si Si O O O Si O Si O Si O O O O O Si Si Si O O Si Si O Si O Si O Si O O O Si O O O Si O Hf Hf O O Hf O Hf Hf O O Hf O O Hf O O O O O Hf Hf Hf O O O O O O Hf O Hf O O O Hf O Hf O Hf Hf Hf O O Hf O O O O O O Hf O O O O O O O O Hf O O O Hf Hf O O Hf Hf O O O O O W O O W O O O W O O O W O O Ho O O O O Ho Ho O Ho", "tags": "01110010100100101010101110010100001011001011010001100111001001001101110112221122112222222111111122212222122211122111112121111222112112212122211111111111111111111111111111", "positions_angstrom": [[5.513, 0.102, 5.52], [9.745, 0.65, 9.855], [0.071, 6.385, 12.147], [6.247, 7.053, 10.26], [1.048, 9.253, 6.283], [4.401, 6.578, 8.408], [4.316, 3.549, 9.608], [0.268, 1.223, 5.479], [4.561, 2.28, 10.582], [9.171, 1.807, 7.465], [7.974, 6.078, 5.35], [4.516, 2.005, 12.176], [6.774, 4.021, 6.329], [9.333, 6.546, 8.092], [8.212, 0.205, 11.965], [2.059, 8.61, 8.597], [9.765, 8.782, 11.132], [5.366, 3.629, 8.41], [9.39, 6.62, 9.715], [2.837, 3.448, 8.97], [5.127, 7.69, 9.312], [8.251, 4.642, 6.129], [4.415, 4.854, 10.575], [8.055, 6.93, 12.048], [5.777, 1.033, 12.501], [6.03, 10.327, 8.534], [4.247, 4.987, 6.366], [6.393, 0.091, 10.082], [10.263, 1.562, 8.617], [2.533, 8.767, 10.119], [8.074, 7.434, 7.537], [4.642, 2.486, 6.111], [9.298, 1.867, 5.845], [9.106, 3.44, 5.407], [0.364, 0.474, 12.254], [2.879, 0.58, 6.019], [6.646, 10.4, 11.688], [1.569, 6.115, 11.556], [4.71, 0.629, 7.993], [7.489, 8.835, 5.424], [3.17, 1.201, 12.613], [4.408, 0.924, 6.403], [1.907, 7.542, 10.931], [1.838, 0.924, 11.704], [7.22, 0.104, 7.48], [4.335, 5.103, 12.163], [5.75, 8.758, 8.297], [9.016, 5.047, 7.518], [2.831, 7.26, 6.463], [1.641, 2.393, 11.056], [2.201, 10.245, 10.647], [1.318, 0.357, 6.399], [1.547, 7.996, 7.189], [1.492, 3.479, 9.88], [6.169, 2.702, 16.976], [1.357, 4.969, 10.444], [7.268, 7.373, 6.104], [4.265, 6.544, 6.786], [6.264, 8.879, 12.17], [5.257, 3.793, 6.798], [1.049, 0.831, 7.936], [6.494, 7.286, 11.848], [5.643, 7.14, 6.144], [7.098, 10.354, 5.868], [2.266, 8.822, 13.765], [4.122, 8.532, 10.253], [0.276, 7.023, 7.472], [9.658, 10.394, 11.305], [5.47, 6.204, 12.595], [0.182, 3.059, 9.067], [8.124, 0.929, 5.207], [9.443, 7.188, 11.25], [4.408, 2.082, 18.804], [0.605, 1.872, 24.233], [0.606, 7.127, 24.231], [5.858, 3.025, 24.655], [0.24, 4.917, 18.808], [4.456, 1.266, 16.974], [9.359, 8.277, 24.656], [9.356, 9.712, 23.127], [0.753, 0.87, 20.602], [4.025, 10.023, 18.933], [2.35, 8.274, 24.657], [7.605, 7.128, 24.236], [7.605, 0.623, 22.647], [4.104, 0.623, 22.645], [2.355, 4.461, 23.134], [5.856, 8.276, 24.664], [9.356, 5.834, 24.605], [5.936, 7.22, 20.402], [7.574, 4.744, 19.027], [2.441, 9.928, 21.037], [7.602, 6.045, 20.606], [2.377, 8.707, 19.422], [7.51, 0.629, 20.564], [9.141, 7.28, 20.329], [7.609, 3.349, 22.84], [4.105, 5.874, 22.649], [0.608, 5.866, 22.652], [6.253, 0.184, 17.202], [0.607, 3.34, 22.842], [4.105, 7.125, 24.236], [5.852, 0.585, 24.601], [2.354, 9.71, 23.126], [3.922, 7.445, 18.794], [0.605, 8.59, 22.833], [2.358, 5.832, 24.606], [5.857, 4.465, 23.13], [2.393, 7.282, 20.818], [4.073, 0.956, 20.52], [4.528, 7.681, 15.139], [5.855, 9.713, 23.132], [9.359, 4.463, 23.134], [5.693, 8.747, 19.09], [8.996, 0.079, 17.654], [9.354, 4.756, 21.009], [5.881, 3.382, 19.258], [5.802, 4.696, 20.994], [2.353, 3.022, 24.663], [6.354, 7.582, 17.534], [4.106, 3.348, 22.845], [0.752, 7.497, 18.941], [2.34, 4.83, 20.926], [4.056, 5.959, 20.443], [1.162, 4.5, 16.15], [9.354, 0.582, 24.6], [4.106, 8.596, 22.847], [0.605, 0.616, 22.648], [4.172, 2.205, 15.208], [8.204, 1.378, 15.349], [7.604, 5.875, 22.652], [2.438, 2.211, 17.035], [9.517, 8.911, 19.07], [9.356, 3.024, 24.66], [5.854, 5.834, 24.604], [9.08, 2.88, 17.211], [7.606, 1.879, 24.229], [0.682, 6.007, 20.512], [7.604, 8.596, 22.845], [2.354, 0.58, 24.598], [4.104, 1.875, 24.23], [9.262, 3.585, 19.116], [9.384, 10.05, 20.956], [9.03, 7.685, 17.453], [3.751, 4.683, 15.55], [9.744, 2.097, 20.302], [7.816, 3.813, 14.146], [7.707, 6.853, 16.305], [7.547, 9.472, 19.33], [6.385, 5.548, 16.054], [2.458, 3.281, 15.609], [7.558, 2.005, 19.021], [5.764, 9.977, 20.944], [5.87, 2.016, 20.838], [7.811, 1.264, 17.052], [3.448, 10.142, 16.14], [2.356, 1.947, 20.577], [7.657, 7.844, 14.932], [3.038, 8.604, 15.291], [2.124, 7.501, 16.442], [2.812, 5.607, 12.52], [4.5, 6.228, 16.955], [4.545, 4.896, 18.75], [4.656, 3.579, 12.837], [1.333, 2.694, 14.358], [9.076, 5.604, 15.969], [9.537, 3.432, 15.115], [5.93, 3.689, 14.971], [0.78, 10.039, 19.043], [0.348, 6.292, 17.091]]}, "notes_on_the_results": {"known_limit": "Where our DFT code holds a lanthanide's 4f shell in the core, it uses pslibrary's PAW files with an added f projector. That projector was set by agreement with VASP, so a repeat in VASP isn't wholly independent. "}, "run_times": ["melt and quench of 2 cells with the learned potential PET-MAD, 64 runs (170 atoms): 2,266 to 6,085 s each on 4 vCPUs (AMD EPYC, Intel Xeon).", "r²SCAN relaxation in our DFT code, 127 runs (170 atoms): 151 to 2,371 s each on 16 vCPUs (AMD EPYC, Intel Xeon).", "HSE06 single point in our DFT code, 4 runs (170 atoms): 523 to 592 s each on 16 vCPUs (AMD EPYC)."]}